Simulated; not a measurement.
{"formula": "Na2Cd2OsO6", "space_group": "C2/m", "property": "refractive index and optical absorption", "method": {"name": "r²SCAN by independent particles, moved to HSE06's gap, without excitons, local fields, phonons or spin–orbit coupling", "program": "dft", "known_error": "Our tests don't cover a spectrum that fails its checks."}, "notes": ["The remaining notes are on the crystal's structure and ground state.", "The ground state's two gaps alone don't show whether spin–orbit coupling has inverted the bands.", "The magnetic orders were compared without spin–orbit coupling, which is strong on Os, and can change which is lowest.", "r²SCAN can choose the wrong magnetic order, or give one to a crystal that really has none."], "caution": "Some of these results are doubtful; see the notes after them.", "structure": {"cell": {"a": 5.812, "b": 9.514, "c": 5.722, "beta": 110.17}, "sites": [["Na", "4g", 0, 0.1707, 0], ["Cd", "4h", 0, 0.342, 0.5], ["Os", "2c", 0, 0, 0.5], ["O", "4i", 0.2067, 0, 0.2938], ["O", "8j", 0.2055, 0.1447, 0.7016]], "relaxed_in": "r²SCAN", "starting_structure": "a calculated one from the Alexandria database"}, "values": {"refractive_index_at_589_nm": null, "onset_of_direct_absorption_at_1_per_μm_eV": null}, "ground_state": {"method": "r²SCAN", "program": "dft", "energy_above_hull_meV_per_atom": 83, "magnetic_order": "antiferromagnetic"}, "notes_on_the_results": {"notes": ["The unshifted direct gap is under 0.15 eV. The dipoles grow as one over that gap, and a shift doesn't shrink them, so the absorption near the edge can be far too high. So none of the figures in these notes is given as a value.", "Optical spectrum by independent particles, in the DFT code with r²SCAN, without excitons, local fields, phonons or spin–orbit coupling. Every transition is moved up by 1.10 eV, which makes the least direct gap 1.21 eV, as in HSE06. The band gap in HSE06 is 1.17 eV, and without phonons nothing is absorbed between the two.", "The transition across r²SCAN's least direct gap is weak: its Kane energy 2|p|²/m is 0.33 eV, as a mean over polarisations. No transition at that point up to 3.0 eV higher has a mean Kane energy of 1 eV. But absorption is strong just above that gap, from transitions at other k-points, so this one doesn't describe the edge, which is given no Kane energy.", "Averaged over polarisations, absorption reaches 1 per μm (10⁴ cm⁻¹) at 1.21 eV, which is 0.04 eV above the band gap of 1.17 eV, and 10 per μm at 1.21 eV. At 589 nm (2.10 eV) it is 25 per μm.", "Some polarisation reaches 1 per μm at 1.21 eV, and at 1.37 eV all of them do, a spread of 0.16 eV. The first polarisation lies at 44° from b and the last perpendicular to the ab plane, 89° apart.", "Up to 8 eV, the mean ε₂, smoothed by 0.1 eV, has peaks of 38 at 1.4 eV, 5.6 at 2.2 eV, 5.3 at 2.6 eV and 4.0 at 4.3 eV.", "With the ions held, the mean permittivity is 11.97 in the static limit, for a long-wave index of 3.46 and a birefringence of 2.801. At 589 nm the mean refractive index is 2.21 (0.30 at 39° from b, 2.14 nearly perpendicular to the ab plane and 3.85 at 40° from a), with a birefringence of 3.552. That photon's energy lies above the direct gap, so the index there is the real part of a complex one, and can change fast with the wavelength. The mean index rises by 0.6234 from 656 to 486 nm, for an Abbe number of 2.0, which doesn't count, since the crystal absorbs at or near those wavelengths.", "Sunlight (AM1.5G) offers 41.5 mA/cm² above the band gap of 1.17 eV, of which a film 500 nm thick on a mirror, with no reflection at its front, absorbs 39.3. With only the radiative loss of a perfect absorber with that gap, the film's efficiency would be 31.7%.", "The shift exceeds the gap that it corrects, so the strength of the absorption near the edge is uncertain. In a magnet one shift for all transitions is crude, and those within an ion's own shell, which colour many such crystals, are missing. Its magnetic order, with its orbitals, has less symmetry than the given structure, and so adds to any difference between polarisations. Domains, or warmth, would average that part out. If p, d or f levels of Os form a band edge, spin–orbit coupling mixes them, which can brighten a weak or forbidden transition, though not one that parity forbids, and can shrink the spread between polarisations.", "HSE06 can hold up moments and open a false gap in a compound of a 4d or 5d metal that is really a metal, as many ruthenates and molybdates are.", "The remaining notes are on the crystal's structure and ground state.", "In its magnetic order, a distortion strains the crystal by up to 0.3% and shifts atoms by up to 0.02 Å, which is averaged out in the structure that is given.", "Without a U, the gap in r²SCAN of a compound with moments on an open d shell can be several times too narrow."]}, "run_times": {"this_property": ["HSE06 single point with band energies (22 atoms, 36 k-points, bands at 10 k-points, spin-polarised): 5.5 min on 16 vCPUs (Intel Xeon).", "r²SCAN single point with independent-particle optics (22 atoms, 140 k-points, 185 bands, k·p interpolation between the k-points, spin-polarised): 3.3 min on 16 vCPUs (Intel Xeon).", "r²SCAN single point with independent-particle optics (22 atoms, 140 k-points, 1 k-point for the optics, 36 empty bands, spin-polarised): 1.8 min on 16 vCPUs (Intel Xeon).", "Together these used 2.8 vCPU-hours."]}}